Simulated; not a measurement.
{"formula": "NiS3O9", "space_group": "Cc", "property": "altermagnetism and spin splitting", "method": {"name": "r²SCAN+U (U = 2.4 eV on Ni)", "program": "dft", "known_error": "Its classing of a given order agreed with a second analysis for all 137 antiferromagnets in our tests, and r²SCAN overstated the largest splitting by 40% in the one metal that we set against photoemission (Yang et al., arXiv:2405.12575)."}, "notes": ["These values belong to the calculated collinear order, which may well not be the real one, and another order would have others.", "A mean splitting is over a k-mesh with points where symmetry allows no splitting, which in our tests made it typically 5% too low, and can hide most of a small one.", "The remaining notes are on the crystal's structure and ground state.", "In our tests on oxides of divalent Mn or Ni, the gap in r²SCAN with a U was mostly too narrow, by up to 1.8 eV.", "r²SCAN+U can choose the wrong magnetic order, or give one to a crystal that really has none."], "caution": "Some of these results are doubtful; see the notes after them.", "structure": {"cell": {"a": 13.49, "b": 7.14, "c": 9.301, "beta": 126.18}, "sites": [["Ni", "4a", 0, 0.2507, 0], ["S", "4a", 0.1162, 0.435, 0.81], ["S", "4a", 0.2242, -0.034, 0.8054], ["S", "4a", 0.3537, 0.4674, 0.6361], ["O", "4a", 0.0817, 0.2849, 0.6876], ["O", "4a", 0.061, 0.4341, 0.9056], ["O", "4a", 0.1088, 0.3771, 0.2413], ["O", "4a", 0.1651, 0.0857, 0.1205], ["O", "4a", 0.2625, 0.4004, 0.9569], ["O", "4a", 0.2843, 0.3096, 0.6241], ["O", "4a", 0.3558, 0.0635, 0.4207], ["O", "4a", 0.3892, 0.4, 0.277], ["O", "4a", 0.4547, 0.4273, 0.6246]], "relaxed_in": "r²SCAN+U (U = 2.4 eV on Ni)", "starting_structure": "a calculated one from the Alexandria database"}, "values": {"is_altermagnet": true, "largest_spin_moment_within_a_sphere_μB": 1.74, "wave_type": "d", "mean_splitting_in_the_top_1_eV_of_filled_states_eV": 0.023, "mean_splitting_in_the_bottom_1_eV_of_empty_states_eV": 0.031, "largest_splitting_in_those_filled_states_eV": 0.133, "is_clearly_below_other_sorts_of_order": false, "best_other_order_less_best_altermagnet_meV_per_magnetic_atom": 0.0}, "ground_state": {"method": "r²SCAN+U", "program": "dft", "energy_above_hull_meV_per_atom": 43, "magnetic_order": "antiferromagnetic"}, "notes_on_the_results": {"notes": ["In the calculated order, spins are opposed in all of the Ni–Ni pairs at 5.48 Å and in all at 5.86 Å. The real crystal's pattern can be another.", "It is an altermagnet, of d-wave type. No translation or inversion takes one spin's atoms to the other's, but a glide reflection does. So the two spins' bands are split, with a sign that changes across two surfaces through Γ. Of the orders that were searched, the best that isn't an altermagnet lies within 0.5 meV per Ni of it, which is too close to rank. That compares the best order of each sort on the structure and k-points of the search's rougher runs, and so leaves out what each gains by relaxing. An order that alternates from cell to cell is no altermagnet. For each of the 5 distinct ways to double the cell, the one that is most like this order was also run, with no atom moved from this order's own relaxed structure. The lowest of those, which alternates across the (110) planes, lies within 0.5 meV per Ni of it, which is too close to rank. The energy that is given for the best other order counts the lowest of the doubled cells too.", "The splittings leave out spin–orbit coupling, and are between each band and the same band of the other spin at its k-point. The largest splitting found in the top 1 eV of the filled states is 0.13 eV, between −0.16 and −0.02 eV from the valence top, at a point near k = (0.5, 0.33, −0.38). Bands are paired in order of energy, which understates a splitting where they cross. Here k is in the reciprocal axes of the conventional cell.", "The remaining notes are on the crystal's structure and ground state.", "The crystal's relaxation moved far from the starting structure."]}, "run_times": {"this_property": ["r²SCAN+U single point, 6 runs (spin-polarised): from 30 s (26 atoms, 4×4×4 k-mesh) to 73 s (52 atoms, 32 k-points) on 16 vCPUs (AMD EPYC), summing to 4.5 min."]}}